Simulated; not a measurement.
{"guest": "Cl", "face": "Ti₅Si₃(0001)", "about": "Cl on the face and between the atoms under it. That bears on whether it gathers at the face of a growing film of Ti5Si3, or is buried in it. The face was cut from the crystal with a = 7.44, c = 5.10 Å, with Si and Ti outermost. In r²SCAN+rVV10 a thinner clean slab has a lower magnetic state, which isn't used.", "coverage": "1 Cl atom in the cell, or 2.1 on each nm²", "method": "Plane-wave PAW DFT in VASP 6.6.1, with its usual datasets at 450 eV. rev-vdW-DF2 made the structures, from the proposals of the learned potential PET-MAD. RPBE, BEEF-vdW and r²SCAN+rVV10 are single points on those, with all lengths scaled to each one's own lattice. The face is an ideal one, in a small cell with no other defect, and energies are electronic unless they say otherwise. The slab is Ti28Si18, 12.8 Å thick with its lowest 16 atoms held, in a cell of 0.48 nm² by 26.3 Å. Its k-mesh is 3×3 for structures and 5×5 for energies, which are extrapolated from a Gaussian smearing of 0.2 eV, and have a dipole correction. The slab's runs have no spin, and each state was tested for a magnet from one start in rev-vdW-DF2. Against rev-vdW-DF2's, lengths are +1.1% in RPBE, +0.2% in BEEF-vdW, +0.0% in r²SCAN+rVV10. A depth is measured from the surface that a ball of radius 4 Å traces as it rolls over the film's nuclei. An atom is on the face where that is negative, shallow down to 2.15 Å, and deep from there to 4.3 Å.", "search": "PET-MAD relaxed 164 starts of the atom, on the face and under it, and found 4 minima that leave the other atoms on their sites. DFT relaxed the lowest few of each zone. A zone's state is the lowest that ended there. Any structure in which whole planes of the film had slid was set aside, even if lower, since these values are for the unfaulted film. PET-MAD then tried 4 bands between near minima, and 48 pushes of the atom. A top is the highest saddle that DFT converged on the lowest route that was found between two states, and was followed down on both sides. A route may begin at any site on the face whose depth is less than −0.8 Å, since moves along the face are taken to be easier. A lower state or route may exist, and a hop this near the face needn't have the bulk's barrier.", "known_errors": ["Our check against measurements, mostly quoted ones, had only lone atoms in pure metals, with no halogen and only two on a lattice site. It added the interstitials' zero-point energies. For the deepest H's energy against the enthalpy of solution in the bulk, in 14 cases (H), rev-vdW-DF2 was off by a mean 0.11 eV (24% of their mean size), and by 21% in the changes between them, which met our mark. The first figure is 42% in RPBE, 52% in BEEF-vdW and 23% in r²SCAN+rVV10. For the face's state against the deepest, beside the enthalpy of segregation, in 15 cases (C, S, Si and H), rev-vdW-DF2 was off by a mean 0.29 eV (23% of their mean size), and by 56% in the changes between them, which missed our mark. The first figure is 25% in RPBE, 25% in BEEF-vdW and 30% in r²SCAN+rVV10. Those on a lattice site were off by 0.70 eV (50%) and 0.75 eV (79%), against measurements that we had marked beforehand as weak.", "For the barriers against measured ones, most of which are of diffusion in the bulk and were set beside the inner hop's, in 15 cases (C, H, N and O), rev-vdW-DF2 was off by a mean 0.24 eV (18% of their mean size), and by 34% in the changes between them, which missed our mark. The first figure is 17% in RPBE, 19% in BEEF-vdW and 19% in r²SCAN+rVV10.", "In random samples, the differences between a case's states and tops moved by a mean 0.01 eV (1% of their mean size) and at most 0.10 eV, in 174 cases, with two more k-points each way in rev-vdW-DF2. Lone atoms' formation energies then moved by a mean 0.01 eV (1% of their mean size) and at most 0.14 eV, in 171 cases. The Bader charges' grid wasn't tested.", "Our DFT code, a second code with its own datasets, differed on the energies between states and tops by a mean 0.02 eV (1% of their mean size) and at most 0.14 eV, in 122 cases, and in r²SCAN+rVV10 by a mean 0.02 eV (1% of their mean size) and at most 0.15 eV, in 122 cases. It didn't repeat the formation energies.", "On lattice sites, a larger slab moved those differences in rev-vdW-DF2 by a mean 0.11 eV (13% of their mean size) and at most 0.53 eV, in 18 cases, and the formation energies by a mean 0.09 eV (5% of their mean size) and at most 0.59 eV, in 20 cases.", "Between the atoms, a larger slab moved those differences in rev-vdW-DF2 by a mean 0.08 eV (4% of their mean size) and at most 0.37 eV, in 9 cases, and the formation energies by a mean 0.05 eV (4% of their mean size) and at most 0.20 eV, in 9 cases.", "With three times the starts, on the same potential, 1 of 119 states and 1 of 15 tops were new or over 0.05 eV lower."], "states": {"on the face": {"formation_energy_eV": {"from": "HCl less ½ H2, in the gas", "rev-vdW-DF2": -2.83, "RPBE": -2.27, "BEEF-vdW": -2.61, "r²SCAN+rVV10": -2.93, "range": "0.66 eV, 25% of their mean size", "signs": "agree"}, "in_rev-vdW-DF2": {"depth_Å": -2.15, "height_over_the_clean_face's_outermost_atoms_Å": 1.55, "nearest_neighbours_Å": {"Ti": [2.51, 2.51, 2.51]}, "bader_charge_e": -0.72, "largest_move_of_a_film_atom_Å": 0.13, "strain_energy_of_the_film_without_its_guests_on_the_structures_mesh_eV": 0.15, "wavenumbers_cm-1": "181 182 217", "it_and_its_neighbours_Å": "Cl 0.00 0.00 1.55; Ti -0.92 -1.60 -0.14; Ti 1.85 0.00 -0.14; Ti -0.92 1.60 -0.14"}}, "shallow": {"formation_energy_eV": {"from": "HCl less ½ H2, in the gas", "rev-vdW-DF2": -0.77, "RPBE": 0.23, "BEEF-vdW": -0.18, "r²SCAN+rVV10": -0.62, "range": "1.00 eV, 222% of their mean size", "signs": "differ"}, "energy_over_that_on_the_face_eV": {"rev-vdW-DF2": 2.05, "RPBE": 2.5, "BEEF-vdW": 2.43, "r²SCAN+rVV10": 2.31, "range": "0.45 eV, 19% of their mean size", "signs": "agree"}, "in_rev-vdW-DF2": {"depth_Å": 0.64, "height_over_the_clean_face's_outermost_atoms_Å": -1.25, "nearest_neighbours_Å": {"Ti": [2.34, 2.34, 2.34, 2.38, 2.38, 2.38]}, "bader_charge_e": -1.09, "largest_move_of_a_film_atom_Å": 0.19, "strain_energy_of_the_film_without_its_guests_on_the_structures_mesh_eV": 0.44, "wavenumbers_cm-1": "286 312 313", "it_and_its_neighbours_Å": "Cl 0.00 0.00 -1.25; Ti -1.01 -1.75 -0.06; Ti 2.02 0.00 -0.06; Ti -1.01 1.75 -0.06; Ti 0.96 1.67 -2.64; Ti -1.93 0.00 -2.64; Ti 0.96 -1.67 -2.64"}}, "deep": {"formation_energy_eV": {"from": "HCl less ½ H2, in the gas", "rev-vdW-DF2": -1.04, "RPBE": -0.01, "BEEF-vdW": -0.45, "r²SCAN+rVV10": -0.89, "range": "1.03 eV, 172% of their mean size", "signs": "too near zero to tell"}, "energy_over_that_on_the_face_eV": {"rev-vdW-DF2": 1.79, "RPBE": 2.26, "BEEF-vdW": 2.16, "r²SCAN+rVV10": 2.04, "range": "0.47 eV, 23% of their mean size", "signs": "agree"}, "in_rev-vdW-DF2": {"depth_Å": 3.22, "height_over_the_clean_face's_outermost_atoms_Å": -3.8, "nearest_neighbours_Å": {"Ti": [2.37, 2.37, 2.37, 2.38, 2.38, 2.38]}, "bader_charge_e": -1.05, "largest_move_of_a_film_atom_Å": 0.19, "strain_energy_of_the_film_without_its_guests_on_the_structures_mesh_eV": 0.46, "wavenumbers_cm-1": "303 311 312", "it_and_its_neighbours_Å": "Cl 0.00 0.00 -3.80; Ti 0.96 1.66 -2.42; Ti -1.92 0.00 -2.42; Ti 0.96 -1.66 -2.42; Ti -0.97 -1.68 -5.18; Ti -0.97 1.68 -5.18; Ti 1.93 0.00 -5.18"}}}, "barriers": {"rates": "By transition-state theory for one atom, at kT/h over the highest in free energy of the top and the two states, with no tunnelling or count of equivalent paths. Only that atom vibrates, harmonically and as in rev-vdW-DF2, with modes under 50 cm⁻¹ raised to that. At a top it has the two modes across its own motion.", "°C": [200, 300, 400], "from the face to the shallow state": {"route": "PET-MAD's route has 1 saddle.", "inward": {"barrier_eV": {"rev-vdW-DF2": 3.89, "RPBE": 3.99, "BEEF-vdW": 4.09, "r²SCAN+rVV10": 4.24, "range": "0.35 eV, 9% of their mean size"}, "rev-vdW-DF2_zero_point_change_to_the_top_eV": 0.01, "rev-vdW-DF2_prefactor_at_300_°C_per_s": "1.7e+12", "log10_rate_constant_per_s": {"rev-vdW-DF2": [-29.3, -22.1, -17.0], "RPBE": [-30.4, -22.9, -17.7], "BEEF-vdW": [-31.5, -23.8, -18.5], "r²SCAN+rVV10": [-33.0, -25.2, -19.6], "range": [3.7, 3.1, 2.6]}}, "outward": {"barrier_eV": {"rev-vdW-DF2": 1.84, "RPBE": 1.48, "BEEF-vdW": 1.66, "r²SCAN+rVV10": 1.93, "range": "0.45 eV, 26% of their mean size"}, "rev-vdW-DF2_zero_point_change_to_the_top_eV": -0.01, "rev-vdW-DF2_prefactor_at_300_°C_per_s": "4.7e+12", "log10_rate_constant_per_s": {"rev-vdW-DF2": [-6.8, -3.4, -1.0], "RPBE": [-3.1, -0.3, 1.6], "BEEF-vdW": [-5.0, -1.9, 0.3], "r²SCAN+rVV10": [-7.8, -4.2, -1.7], "range": [4.7, 3.9, 3.3]}}, "top_in_rev-vdW-DF2": {"depth_Å": -0.76, "height_over_the_clean_face's_outermost_atoms_Å": 0.04, "nearest_neighbours_Å": {"Ti": [2.23, 2.23, 2.23]}, "bader_charge_e": -0.87, "largest_move_of_a_film_atom_Å": 0.38, "strain_energy_of_the_film_without_its_guests_on_the_structures_mesh_eV": 1.01, "wavenumbers_cm-1": "388 389", "it_and_its_neighbours_Å": "Cl 0.00 0.00 0.04; Ti 2.23 0.00 -0.03; Ti -1.12 1.93 -0.04; Ti -1.12 -1.93 -0.04"}, "minima_on_its_two_sides_in_rev-vdW-DF2": {"outer": {"is": "on the face", "depth_Å": -2.15, "eV_against_the_top_on_the_structures_mesh": -3.92}, "inner": {"is": "shallow", "depth_Å": 0.65, "eV_against_the_top_on_the_structures_mesh": -1.88}}}, "from the shallow state to the deep state": {"route": "PET-MAD's route has 1 saddle.", "inward": {"barrier_eV": {"rev-vdW-DF2": 2.99, "RPBE": 2.81, "BEEF-vdW": 2.93, "r²SCAN+rVV10": 3.21, "range": "0.40 eV, 13% of their mean size"}, "rev-vdW-DF2_zero_point_change_to_the_top_eV": -0.01, "rev-vdW-DF2_prefactor_at_300_°C_per_s": "4.5e+12", "log10_rate_constant_per_s": {"rev-vdW-DF2": [-19.1, -13.6, -9.7], "RPBE": [-17.2, -12.0, -8.3], "BEEF-vdW": [-18.5, -13.0, -9.2], "r²SCAN+rVV10": [-21.4, -15.5, -11.3], "range": [4.2, 3.5, 3.0]}}, "outward": {"barrier_eV": {"rev-vdW-DF2": 3.25, "RPBE": 3.05, "BEEF-vdW": 3.2, "r²SCAN+rVV10": 3.47, "range": "0.42 eV, 13% of their mean size"}, "rev-vdW-DF2_zero_point_change_to_the_top_eV": -0.01, "rev-vdW-DF2_prefactor_at_300_°C_per_s": "4.6e+12", "log10_rate_constant_per_s": {"rev-vdW-DF2": [-21.9, -15.8, -11.6], "RPBE": [-19.8, -14.1, -10.1], "BEEF-vdW": [-21.3, -15.4, -11.2], "r²SCAN+rVV10": [-24.3, -17.8, -13.3], "range": [4.5, 3.7, 3.2]}}, "top_in_rev-vdW-DF2": {"depth_Å": 1.93, "height_over_the_clean_face's_outermost_atoms_Å": -2.54, "nearest_neighbours_Å": {"Ti": [2.21, 2.21, 2.21]}, "bader_charge_e": -0.95, "largest_move_of_a_film_atom_Å": 0.38, "strain_energy_of_the_film_without_its_guests_on_the_structures_mesh_eV": 1.36, "wavenumbers_cm-1": "403 406", "it_and_its_neighbours_Å": "Cl 0.00 0.00 -2.54; Ti 1.10 1.91 -2.53; Ti -2.21 0.00 -2.53; Ti 1.10 -1.91 -2.54"}, "minima_on_its_two_sides_in_rev-vdW-DF2": {"outer": {"is": "shallow", "depth_Å": 0.65, "eV_against_the_top_on_the_structures_mesh": -2.95}, "inner": {"is": "deep", "depth_Å": 3.23, "eV_against_the_top_on_the_structures_mesh": -3.22}}}}, "doubts": ["Some of these results are doubtful; see the notes after them."], "notes_on_the_results": {"doubts": ["The shallow state may be a magnet, as its test with spin gave no usable energy."]}, "run_times": ["rev-vdW-DF2 single points on a crystal at several volumes in VASP (16 atoms): 1,258 s on 16 vCPUs (Intel Xeon).", "RPBE single points on a crystal at several volumes in VASP (16 atoms): 595 s on 16 vCPUs (AMD EPYC).", "BEEF-vdW single points on a crystal at several volumes in VASP (16 atoms): 1,285 s on 16 vCPUs (Intel Xeon).", "r²SCAN+rVV10 single points on a crystal at several volumes in VASP (16 atoms): 1,272 s on 16 vCPUs (Intel Xeon).", "a search with the learned potential PET-MAD, 6 runs (46 to 47 atoms): 4 to 381 s each on 16 vCPUs (AMD EPYC, Intel Xeon).", "rev-vdW-DF2 relaxation of a slab in VASP, with the learned potential PET-MAD choosing the steps, 5 runs (46 to 47 atoms): 690 to 883 s each on 16 vCPUs (AMD EPYC, Intel Xeon).", "rev-vdW-DF2 single point on a slab in VASP, with Bader's charges by critic2, 6 runs (46 to 47 atoms): 745 to 1,152 s each on 16 vCPUs (AMD EPYC, Intel Xeon).", "RPBE, BEEF-vdW and r²SCAN+rVV10 single points on a slab in VASP, 6 runs (46 to 47 atoms): 3,816 to 4,775 s each on 16 vCPUs (AMD EPYC, Intel Xeon).", "rev-vdW-DF2 test for spin in VASP (46 atoms): 6,282 s on 16 vCPUs (Intel Xeon).", "rev-vdW-DF2 test for spin, force constants of a guest, and single point without it in VASP, 5 runs (47 atoms): 2,863 to 6,398 s each on 16 vCPUs (AMD EPYC, Intel Xeon).", "rev-vdW-DF2 search for a saddle in VASP, with the learned potential PET-MAD choosing the steps, 2 runs (47 atoms): 1,115 to 1,194 s each on 16 vCPUs (AMD EPYC).", "rev-vdW-DF2 relaxations from a saddle's two sides in VASP, with the learned potential PET-MAD choosing the steps, 2 runs (47 atoms): 3,142 to 3,276 s each on 16 vCPUs (AMD EPYC, Intel Xeon).", "rev-vdW-DF2 relaxation of a molecule, and its single points in four functionals, in VASP, 2 runs (2 atoms): 132 to 182 s each on 16 vCPUs (AMD EPYC)."]}